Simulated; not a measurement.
{"formula": "CdZn4Se5", "space_group": "R3m", "property": "Bader charges", "method": {"name": "r²SCAN, with Bader's analysis of the density", "program": "our DFT code", "known_error": "In our tests on over 100 crystals, our DFT code's and VASP's mean charges of an element differed by 0.01 e in the median, and by about 0.3 e at most, in perchlorates, where our DFT code's match a calculation with all the electrons."}, "notes": ["A Bader charge is not an oxidation state: in a salt it's usually smaller, and in an alloy it also counts how the atoms share the space.", "Our own script averages the atoms' charges, and gives any maximum of the density on a bond between two like atoms of a non-metal or metalloid to those atoms.", "The remaining notes are on the crystal's structure and ground state.", "The gap in r²SCAN is typically 20 to 30% too narrow, by our tests."], "caution": "The crystal's structure or ground state is in some doubt; see the notes after the results.", "values": {"mean_charges_e": {"Cd": 0.79, "Zn": 0.84, "Se": -0.83}, "mean_basin_volumes_Å3": {"Cd": 21.1, "Zn": 14.9, "Se": 31.6}}, "structure": {"cell": {"a": 4.061, "c": 50.14}, "sites": [["Cd", "3a", 0, 0, 0], ["Zn", "3a", 0, 0, 0.1979], ["Zn", "3a", 0, 0, 0.4018], ["Zn", "3a", 0, 0, 0.5958], ["Zn", "3a", 0, 0, 0.7998], ["Se", "3a", 0, 0, 0.0526], ["Se", "3a", 0, 0, 0.2468], ["Se", "3a", 0, 0, 0.4507], ["Se", "3a", 0, 0, 0.6445], ["Se", "3a", 0, 0, 0.8487]], "relaxed_in": "r²SCAN", "starting_structure": "a calculated one from the Alexandria database"}, "ground_state": {"method": "r²SCAN", "program": "our DFT code", "energy_above_hull_meV_per_atom": 17, "magnetic_order": "none"}, "notes_on_the_results": {"notes": ["The remaining notes are on the crystal's structure and ground state.", "Another structure of this formula, one from the Materials Project in space group I-4m2, lies 8 meV per atom below the crystal."]}, "run_times": {"this_property": ["Our DFT code, r²SCAN single point with Bader charges (10 atoms, 196 k-points): 28 s on 4 vCPUs (AMD EPYC)."]}}